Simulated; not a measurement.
{"formula": "Na3Mg2P5O16", "space_group": "P2/c", "property": "phonon spectrum", "method": {"name": "harmonic phonons by finite displacements in r²SCAN", "program": "The DFT code for the forces and phonopy 4.13 for the interpolation, with our own scripts for the force constants and sums", "known_error": "In our tests of r²SCAN on insulators without moments, the highest optical frequency at Γ, without any longitudinal shift, was typically 1.3% from the measured one (91 crystals) and the entropy at 298 K 1.2% (62), with nine in ten within about 6 and 4%, but one soft polar mode was 30% too low."}, "notes": ["The force constants are from frozen waves at 8 distinct wavevectors, on a superlattice that is at least 10 Å across.", "The LO–TO splitting is from Born charges and ε∞ found by perturbation theory with r²SCAN.", "The optical frequencies at Γ are without the shift of the longitudinal modes.", "The sums over the modes are given whether or not the crystal survives to each temperature, and leave out anharmonicity and thermal expansion.", "An instability between the calculated wavevectors could be missed, as could a weak one to a uniform strain.", "The Debye temperature is that of a Debye spectrum with the same mean frequency, and can lie far from the usual one, which rests on the sound waves.", "The dispersion's lines are in the reciprocal axes of the conventional cell, and run from Γ up to the wave that doubles the primitive cell. A point with * is interpolated, which is least sure for the lowest branches, and can make a real mode imaginary. At ζ = 0 the longitudinal modes have their shift for that direction. Only the lowest and the highest modes are listed, and … stands for the rest.", "Wavevectors q are in the reciprocal axes of the conventional cell.", "The remaining notes are on the crystal's structure and ground state.", "The gap in r²SCAN is typically 20 to 30% too narrow, by our tests."], "values": {"has_imaginary_modes": false, "highest_frequency_cm-1": 1316, "optical_frequencies_at_gamma_cm-1": [48, 60, 62, 63, 82, 83, 88, 95, 106, 112, 112, 112, 123, 124, 124, 126, 129, 139, 143, 147, 148, 149, 153, 153, 154, 167, 170, 172, 173, 176, 177, 180, 182, 191, 192, 195, 198, 205, 207, 208, 210, 213, 222, 228, 230, 234, 235, 235, 240, 249, 254, 256, 262, 264, 276, 280, 281, 285, 289, 291, 303, 319, 324, 330, 330, 331, 344, 345, 345, 349, 361, 363, 365, 371, 373, 375, 377, 384, 385, 396, 397, 405, 406, 412, 416, 467, 470, 472, 475, 477, 479, 481, 482, 487, 511, 512, 515, 531, 532, 535, 539, 548, 551, 577, 580, 584, 588, 588, 588, 603, 605, 612, 613, 706, 713, 717, 728, 735, 736, 762, 763, 901, 925, 929, 931, 1025, 1026, 1027, 1030, 1048, 1068, 1085, 1085, 1103, 1109, 1110, 1119, 1149, 1150, 1155, 1158, 1161, 1167, 1169, 1174, 1178, 1189, 1202, 1207, 1208, 1208, 1284, 1299], "highest_longitudinal_frequency_at_gamma_cm-1": 1316, "frequencies_at_zone_boundary_cm-1": {"q = (0, 0, 1/2)": [26, 26, 33, 33, 57, 57, 77, 77, 79, 79, 96, 96, 112, 112, 122, 122, 125, 125, 128, 128, 145, 145, 149, 149, 150, 150, 158, 158, 169, 169, 172, 172, 178, 178, 182, 182, 191, 191, 198, 198, 207, 207, 209, 209, 216, 216, 229, 229, 233, 233, 237, 237, 249, 249, 266, 266, 270, 270, 275, 275, 290, 290, 298, 298, 323, 323, 328, 328, 343, 343, 345, 345, 357, 357, 364, 364, 375, 375, 377, 377, 384, 384, 399, 399, 405, 405, 414, 414, 471, 471, 476, 476, 478, 478, 485, 485, 509, 509, 519, 519, 529, 529, 540, 540, 549, 549, 578, 578, 588, 588, 589, 589, 605, 605, 612, 612, 715, 715, 726, 726, 735, 735, 762, 762, 925, 925, 930, 930, 1026, 1026, 1030, 1030, 1068, 1068, 1085, 1085, 1105, 1105, 1124, 1124, 1149, 1149, 1157, 1157, 1165, 1165, 1177, 1177, 1189, 1189, 1207, 1207, 1208, 1208, 1299, 1299], "q = (0, 1/2, 0)": [53, 66, 70, 75, 81, 86, 95, 97, 100, 105, 106, 107, 111, 112, 114, 119, 119, 119, 121, 128, 130, 134, 136, 140, 143, 152, 157, 160, 164, 165, 169, 170, 170, 185, 189, 193, 194, 194, 196, 198, 203, 205, 212, 215, 218, 220, 220, 227, 232, 232, 232, 242, 246, 250, 252, 253, 260, 266, 276, 283, 284, 291, 293, 293, 295, 298, 301, 313, 328, 329, 341, 352, 354, 355, 358, 367, 376, 382, 392, 394, 398, 402, 403, 404, 410, 415, 415, 416, 470, 470, 474, 478, 481, 486, 487, 491, 499, 500, 525, 529, 539, 541, 554, 555, 557, 570, 574, 580, 580, 581, 591, 596, 599, 605, 611, 615, 702, 708, 712, 713, 734, 737, 761, 762, 904, 919, 955, 1008, 1022, 1030, 1031, 1032, 1055, 1061, 1091, 1099, 1104, 1107, 1115, 1118, 1134, 1140, 1158, 1161, 1167, 1171, 1172, 1179, 1188, 1201, 1203, 1203, 1207, 1215, 1284, 1286], "q = (0, 1/2, 1/2)": [58, 58, 73, 73, 90, 90, 95, 95, 98, 98, 107, 107, 112, 112, 115, 115, 119, 119, 126, 126, 133, 133, 139, 139, 146, 146, 157, 157, 167, 167, 169, 169, 173, 173, 191, 191, 195, 195, 199, 199, 204, 204, 212, 212, 215, 215, 229, 229, 231, 231, 240, 240, 242, 242, 255, 255, 260, 260, 283, 283, 288, 288, 293, 293, 296, 296, 303, 303, 328, 328, 350, 350, 354, 354, 363, 363, 377, 377, 393, 393, 400, 400, 403, 403, 414, 414, 415, 415, 471, 471, 474, 474, 484, 484, 489, 489, 499, 499, 526, 526, 545, 545, 548, 548, 565, 565, 578, 578, 580, 580, 591, 591, 604, 604, 613, 613, 704, 704, 713, 713, 736, 736, 762, 762, 910, 910, 980, 980, 1029, 1029, 1032, 1032, 1059, 1059, 1097, 1097, 1101, 1101, 1119, 1119, 1137, 1137, 1160, 1160, 1168, 1168, 1174, 1174, 1197, 1197, 1203, 1203, 1210, 1210, 1285, 1285], "q = (1/2, 1/2, 0)": [62, 66, 67, 71, 84, 86, 94, 97, 104, 108, 115, 118, 120, 121, 122, 134, 134, 135, 137, 142, 154, 154, 156, 156, 160, 161, 161, 164, 169, 173, 173, 176, 180, 184, 186, 186, 192, 194, 195, 196, 204, 212, 215, 224, 225, 226, 227, 231, 235, 239, 243, 247, 252, 253, 257, 258, 262, 266, 276, 276, 278, 285, 292, 294, 305, 310, 314, 320, 337, 338, 349, 353, 354, 355, 359, 360, 361, 361, 364, 367, 368, 381, 391, 403, 406, 411, 421, 425, 467, 473, 473, 476, 480, 482, 486, 487, 494, 496, 519, 530, 534, 535, 536, 543, 547, 558, 574, 587, 588, 590, 596, 598, 600, 600, 610, 610, 703, 704, 705, 706, 722, 724, 772, 773, 905, 905, 935, 935, 1012, 1017, 1029, 1029, 1052, 1053, 1090, 1091, 1092, 1093, 1110, 1110, 1141, 1141, 1143, 1144, 1152, 1153, 1198, 1198, 1206, 1206, 1236, 1240, 1251, 1254, 1298, 1299], "q = (1/2, 1/2, 1/2)": [65, 65, 68, 68, 80, 80, 99, 99, 110, 110, 113, 113, 120, 120, 127, 127, 136, 136, 140, 140, 152, 152, 156, 156, 159, 159, 164, 164, 173, 173, 174, 174, 181, 181, 186, 186, 190, 190, 197, 197, 210, 210, 219, 219, 223, 223, 231, 231, 236, 236, 246, 246, 253, 253, 256, 256, 266, 266, 277, 277, 280, 280, 294, 294, 306, 306, 318, 318, 337, 337, 353, 353, 354, 354, 359, 359, 360, 360, 367, 367, 373, 373, 398, 398, 409, 409, 424, 424, 469, 469, 476, 476, 482, 482, 486, 486, 495, 495, 524, 524, 533, 533, 541, 541, 552, 552, 582, 582, 588, 588, 597, 597, 601, 601, 610, 610, 703, 703, 705, 705, 723, 723, 773, 773, 905, 905, 935, 935, 1014, 1014, 1029, 1029, 1052, 1052, 1090, 1090, 1092, 1092, 1110, 1110, 1141, 1141, 1144, 1144, 1153, 1153, 1198, 1198, 1206, 1206, 1238, 1238, 1252, 1252, 1299, 1299], "q = (1/2, 0, 0)": [70, 72, 83, 83, 84, 88, 101, 102, 113, 113, 116, 119, 119, 124, 139, 141, 141, 141, 147, 147, 148, 150, 152, 154, 156, 156, 160, 163, 164, 167, 174, 175, 176, 186, 193, 194, 194, 195, 202, 207, 209, 210, 212, 216, 217, 219, 219, 223, 241, 243, 243, 244, 248, 250, 253, 264, 264, 268, 275, 276, 277, 281, 289, 292, 298, 308, 314, 316, 328, 331, 337, 353, 354, 359, 364, 365, 377, 378, 380, 380, 390, 398, 399, 404, 404, 412, 424, 427, 468, 469, 471, 473, 480, 482, 482, 484, 493, 504, 506, 508, 521, 530, 540, 547, 547, 552, 568, 569, 587, 588, 588, 588, 603, 608, 609, 610, 708, 710, 712, 713, 722, 724, 775, 775, 899, 900, 921, 923, 1012, 1018, 1023, 1026, 1045, 1047, 1084, 1085, 1098, 1099, 1109, 1110, 1139, 1139, 1141, 1141, 1150, 1150, 1194, 1194, 1199, 1199, 1238, 1241, 1263, 1267, 1307, 1307], "q = (1/2, 0, 1/2)": [78, 78, 83, 83, 84, 84, 94, 94, 114, 114, 118, 118, 126, 126, 133, 133, 142, 142, 149, 149, 149, 149, 154, 154, 158, 158, 164, 164, 167, 167, 170, 170, 183, 183, 190, 190, 195, 195, 204, 204, 210, 210, 213, 213, 218, 218, 223, 223, 242, 242, 244, 244, 249, 249, 256, 256, 267, 267, 274, 274, 280, 280, 291, 291, 302, 302, 317, 317, 328, 328, 345, 345, 356, 356, 367, 367, 377, 377, 380, 380, 393, 393, 400, 400, 410, 410, 427, 427, 469, 469, 471, 471, 478, 478, 487, 487, 495, 495, 509, 509, 525, 525, 543, 543, 551, 551, 569, 569, 588, 588, 588, 588, 605, 605, 610, 610, 709, 709, 713, 713, 723, 723, 775, 775, 899, 899, 922, 922, 1014, 1014, 1025, 1025, 1046, 1046, 1084, 1084, 1099, 1099, 1109, 1109, 1139, 1139, 1141, 1141, 1150, 1150, 1194, 1194, 1199, 1199, 1240, 1240, 1265, 1265, 1307, 1307]}, "dispersion_cm-1": {"(ζ, 0, 0)": {"ζ = 0": [0, 0, 0, 48, 60, 62, 63, 82, 83, 87, 95, 108, 112, 112, 113, 123, 124, 124, "…", 1208, 1208, 1257, 1299, 1306], "ζ = 1/4*": [52, 56, 67, 75, 78, 81, 91, 92, 104, 110, 110, 113, 120, 121, 123, "…", 1233, 1244, 1262, 1305, 1306], "ζ = 1/2": [70, 72, 83, 83, 84, 88, 101, 102, 113, 113, 116, 119, 119, 124, 139, "…", 1241, 1263, 1267, 1307, 1307]}, "(0, ζ, 0)": {"ζ = 0": [0, 0, 0, 48, 60, 62, 63, 82, 83, 87, 96, 106, 112, 112, 112, 123, 124, "…", 1208, 1208, 1219, 1284, 1299], "ζ = 1/4*": [31, 47, 58, 71, 74, 76, 82, 84, 91, 92, 96, 103, 112, 115, 119, "…", 1206, 1207, 1217, 1284, 1292], "ζ = 1/2": [53, 66, 70, 75, 81, 86, 95, 97, 100, 105, 106, 107, 111, 112, 114, "…", 1203, 1207, 1215, 1284, 1286]}, "(0, 0, ζ)": {"ζ = 0": [0, 0, 0, 48, 60, 62, 63, 82, 83, 87, 95, 107, 112, 112, 122, 123, 124, 124, "…", 1207, 1208, 1208, 1299, 1299], "ζ = 1/4*": [13, 16, 29, 40, 48, 70, 71, 81, 81, 84, 92, 103, 112, 112, 122, 122, "…", 1207, 1208, 1208, 1299, 1299], "ζ = 1/2": [26, 26, 33, 33, 57, 57, 77, 77, 79, 79, 96, 96, 112, 112, 121, 121, 125, 125, 128, 128, 145, 145, 149, 149, 150, 150, 158, 158, 169, 169, "…", 1177, 1177, 1189, 1189, 1207, 1207, 1208, 1208, 1299, 1299]}}, "density_of_states": {"bin_width_cm-1": 100, "percent_of_modes": [6, 20, 16, 12, 9, 10, 2, 5, 0, 2, 6, 8, 4, 0]}, "mean_frequency_cm-1": 492, "mean_frequency_by_element_cm-1": {"Na": 174, "Mg": 313, "P": 645, "O": 526}, "debye_temperature_of_the_mean_frequency_K": 944, "widest_gap_cm-1": 123, "branch_groups": [{"branches": 88, "range_cm-1": [0, 427], "kinetic_energy_percent": {"O": 55, "Na": 20, "Mg": 13, "P": 12}}, {"branches": 28, "range_cm-1": [466, 617], "kinetic_energy_percent": {"O": 76, "P": 21}}, {"branches": 6, "range_cm-1": [701, 737], "kinetic_energy_percent": {"O": 52, "P": 47}}, {"branches": 2, "range_cm-1": [760, 775], "kinetic_energy_percent": {"P": 63, "O": 36}}, {"branches": 8, "range_cm-1": [898, 1032], "kinetic_energy_percent": {"O": 85, "P": 15}}, {"branches": 2, "range_cm-1": [1045, 1075], "kinetic_energy_percent": {"O": 86, "P": 14}}, {"branches": 6, "range_cm-1": [1084, 1128], "kinetic_energy_percent": {"O": 76, "P": 24}}, {"branches": 14, "range_cm-1": [1134, 1268], "kinetic_energy_percent": {"O": 59, "P": 41}}, {"branches": 2, "range_cm-1": [1284, 1316], "kinetic_energy_percent": {"O": 55, "P": 45}}], "zero_point_energy_meV_per_atom": 91.5, "vibrational_free_energy_meV_per_atom": {"50 K": 91, "100 K": 90, "200 K": 82, "298 K": 68, "600 K": -7, "1000 K": -157}, "vibrational_entropy_J_per_K_mol_atoms": {"50 K": 1.0, "100 K": 4.1, "200 K": 10.9, "298 K": 16.7, "600 K": 30.1, "1000 K": 41.6}, "isochoric_heat_capacity_J_per_K_mol_atoms": {"50 K": 2.4, "100 K": 6.8, "200 K": 12.8, "298 K": 16.4, "600 K": 21.5, "1000 K": 23.5}, "isochoric_specific_heat_at_298_K_J_per_g_K": 0.806, "mean_on_site_force_constant_N_per_m": {"Na": 47, "Mg": 158, "P": 1051, "O": 382}, "rms_displacement_along_one_axis_at_298_K_Å": {"Na": 0.128, "Mg": 0.084, "P": 0.078, "O": 0.104}, "rms_displacement_along_one_axis_at_0_K_Å": {"Na": 0.069, "Mg": 0.052, "P": 0.042, "O": 0.06}, "rms_displacement_by_axis_at_298_K_Å": {"Na": {"a": 0.112, "b": 0.135, "c": 0.134}, "Mg": {"a": 0.083, "b": 0.086, "c": 0.082}, "P": {"a": 0.077, "b": 0.079, "c": 0.078}, "O": {"a": 0.104, "b": 0.107, "c": 0.101}}}, "structure": {"cell": {"a": 5.174, "b": 6.85, "c": 18.6, "beta": 90.11}, "sites": [["Na", "2e", 0, 0.0315, 0.25], ["Na", "4g", 0.248, 0.3543, 0.4677], ["Mg", "4g", 0.2304, 0.1779, 0.9085], ["P", "2f", 0.5, 0.7425, 0.25], ["P", "4g", 0.257, 0.4739, 0.63], ["P", "4g", 0.2735, 0.1214, 0.083], ["O", "4g", 0.016, 0.432, 0.891], ["O", "4g", 0.1004, 0.0254, 0.6197], ["O", "4g", 0.1573, 0.2165, 0.0165], ["O", "4g", 0.2884, 0.2993, 0.1438], ["O", "4g", 0.3059, 0.4022, 0.7103], ["O", "4g", 0.3386, 0.1465, 0.8019], ["O", "4g", 0.4478, 0.064, 0.4268], ["O", "4g", 0.4629, 0.3971, 0.5806]], "relaxed_in": "r²SCAN", "starting_structure": "a measured one from the Crystallography Open Database"}, "ground_state": {"method": "r²SCAN", "program": "dft", "energy_above_hull_meV_per_atom": 0, "magnetic_order": "none"}, "notes_on_the_results": {"notes": ["The zone's boundary is listed only where a wave doubles the cell. The softest mode there has 51% of its kinetic energy on O, 28% on P and 12% on Na, and moves the atoms mostly along b. O moves furthest."]}, "run_times": {"this_property": ["r²SCAN single point, 355 runs: from 15 s (52 atoms, 32 k-points) to 2.1 min (104 atoms, 16 k-points) on 16 vCPUs, summing to 6.2 h.", "r²SCAN DFPT permittivity and Born charges with their ground state (52 atoms, 16 k-points, further k-points of its own for the field's response): 88 s on 16 vCPUs (Intel Xeon).", "phonopy, phonon spectrum and thermal properties from given force constants (52 atoms): 51 s on 4 vCPUs (Intel Xeon).", "phonopy, phonon density of states from given force constants (52 atoms): 5 s on 4 vCPUs (Intel Xeon).", "phonopy, phonon dispersion from given force constants (52 atoms): 4 s on 4 vCPUs (Intel Xeon).", "Together these used 100 vCPU-hours."]}}